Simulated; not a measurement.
{"formula": "Au2AgSb", "space_group": "Pmc2_1", "property": "relaxed structure and formation energy", "method": {"name": "r²SCAN", "program": "dft", "known_error": "On compounds other than oxides and halides in our tests, it missed measured formation enthalpies by 0.06 eV per atom and volumes by 1.6% on average. Its competing phases and elements may have used any of our builds. Put on one zero, their energies agreed within 0.13 meV per atom in nine of ten, but about one magnetic run in fifty ended in another state."}, "notes": ["A learned potential took the relaxation's first steps, and DFT finished it. No distortion of lower symmetry was looked for, except any that an order of spins or orbitals brings, so the crystal may be unstable against one.", "The values with spin–orbit coupling rest on a further run, with no atom moved. All the others leave it out.", "The hull is built from a list of measured and predicted phases of these elements, in the same method. Most of those were relaxed by a learned potential and then loosely by DFT, which in a few left the potential's cell as it was.", "In our tests the cohesive energies of 22 transition metals missed by 0.4 eV per atom on average, and a compound carries its elements' errors in proportion.", "The states at the Fermi level are averaged over about 0.1 eV.", "A label such as Au1 counts that element's sites, in the structure's order.", "The formation energy is relative to fcc Au, fcc Ag and rhombohedral Sb.", "Our list of phases has no other structure of this formula, so none was compared."], "values": {"formation_energy_eV_per_atom": 0.034, "energy_above_hull_meV_per_atom": 101, "cohesive_energy_eV_per_atom": 3.03, "band_gap_eV": 0.0, "states_at_fermi_level_per_eV_per_atom": 0.33, "unenhanced_sommerfeld_coefficient_mJ_per_K2_per_mol_of_atoms": 0.78, "density_g_per_cm3": 12.94, "volume_Å3_per_atom": 20.01, "magnetic_order": "none", "formation_energy_with_spin_orbit_eV_per_atom": 0.038, "band_gap_with_spin_orbit_eV": 0.0, "states_at_fermi_level_with_spin_orbit_per_eV_per_atom": 0.33, "dimensions_of_bonding": 3, "is_polar": true, "nearest_neighbours_Å": {"Au–Sb": 2.78, "Au–Au": 2.79, "Ag–Ag": 2.91}, "neighbours": {"Au1": "2 Sb at 2.78 Å, 4 Au (2 at 2.79 and 2 at 2.91 Å) and 3 Ag (1 at 3.09, 1 at 3.31 and 1 at 3.34 Å)", "Au2": "2 Au at 2.79 Å, 4 Sb at 2.84 to 3.24 Å and 4 Ag (2 at 2.93 and 2 at 2.99 Å)", "Ag": "2 Ag at 2.91 Å, 7 Au at 2.93 to 3.34 Å and 4 Sb (2 at 3.04 and 2 at 3.29 Å)", "Sb": "6 Au at 2.78 to 3.24 Å and 4 Ag (2 at 3.04 and 2 at 3.29 Å)"}, "lowest_mixture_of_other_formulas": [{"formula": "Ag2Au3", "space_group": "P4/m", "share_of_atoms": 0.625, "formation_energy_eV_per_atom": -0.071, "structure_is_from": "OQMD"}, {"formula": "AuSb2", "space_group": "Pa-3", "share_of_atoms": 0.375, "formation_energy_eV_per_atom": -0.059, "structure_is_from": "the Materials Project"}], "energy_above_that_mixture_meV_per_atom": 101}, "structure": {"cell": {"a": 4.526, "b": 6.136, "c": 5.763}, "sites": [["Au", "2a", 0, 0.0351, 0], ["Au", "2b", 0.5, 0.3002, 0.008], ["Ag", "2a", 0, 0.4672, 0.2768], ["Sb", "2b", 0.5, 0.2281, 0.5204]], "relaxed_in": "r²SCAN", "before_relaxation": {"source": "a calculated one from the Alexandria database", "space_group": "Pmc2_1", "cell": {"a": 4.55, "b": 6.166, "c": 5.848}, "sites": [["Au", "2a", 0, 0.0426, 0], ["Au", "2b", 0.5, 0.3124, 0.0208], ["Ag", "2a", 0, 0.4519, 0.3003], ["Sb", "2b", 0.5, 0.2195, 0.5448]]}}, "notes_on_the_results": {"notes": ["No lower state came from starting with parallel spins."]}, "run_times": {"relaxation_and_ground_state": ["The learned potential PET-MAD, first guess at the structure, which DFT may not use (8 atoms): 13 s on 4 vCPUs (AMD EPYC).", "r²SCAN single point, 5 runs (8 atoms): from 21 s (200 k-points, light settings) to 57 s (588 k-points) on 4 vCPUs (Intel Xeon), summing to 3.0 min.", "r²SCAN relaxation, 2 runs (8 atoms): 27 s (240 k-points, 10 steps) and 33 s (588 k-points, 6 steps) on 16 vCPUs (Intel Xeon).", "r²SCAN single point with band energies (8 atoms, 280 k-points, bands at 230 k-points): 14 s on 16 vCPUs (AMD EPYC).", "r²SCAN single point with density of states (8 atoms, 128 k-points, 1,024-point k-mesh for the density of states): 50 s on 4 vCPUs (Intel Xeon).", "r²SCAN+SOC single point with density of states (8 atoms, 128 k-points, 1,024-point k-mesh for the density of states): 19 s on 16 vCPUs (AMD EPYC).", "Together these used 41 vCPU-minutes."]}}